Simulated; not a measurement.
{"formula": "SrRhIn2Al2", "space_group": "Pmma", "property": "orbital make-up of the electronic states", "method": {"name": "r²SCAN, with Löwdin's projections of the states", "program": "our DFT code", "known_error": "In our tests on 61 crystals, our DFT code and VASP agreed within 0.05 eV on a centre and 1 point on a share nine times in ten, but another choice of orbitals often changes a share by 10 to 60% of itself, and typically moves a centre by 0.1 eV, or by 0.3 for an early metal's d and 0.7 for a metal's p."}, "notes": ["Our DFT code projects the states on free atoms' orbitals, made orthogonal by Löwdin's method, and our own script averages over energy, so counts and shares are approximate.", "A shell's centre is the mean energy of the middle 80% of its filled states, over all its element's atoms, and its marks are the means around their 10% and 90% points. Its count includes its share of the bonds, so a formally empty shell has one too.", "Energies are from the Fermi level, and states are counted down to −12 eV, or −17 for In 5s, In 5p and Al 3p. A shell may have gaps between its marks, so its centre is a mean and needn't be a level. Weight in a distant band can pull a mark far out, and the centre too.", "Densities of states are of both spins, and are converged to about 5%, except beside narrow peaks and in dips. Those at the Fermi level are averaged over about 0.1 eV, so beside a steep edge they take in its tail.", "The rest of the states lies in shells that aren't named, such as most elements' outer s, or in no orbital, as between the atoms. Most metals' empty p shells aren't projected on, so their neighbours' counts and shares take in part of that weight.", "The empty d shell of Sr is projected on for the shares, and not for the counts.", "The d shell of Sr is wide enough to take in part of the neighbours' states, so its weight at the Fermi level can be too high.", "These states are calculated without spin–orbit coupling, which would split In 5p."], "values": {"filled_shells": {"Rh 4d": {"electrons_per_atom": 8.5, "centre_eV": -2.91, "lower_mark_eV": -4.6, "upper_mark_eV": -1.3}, "In 5s": {"electrons_per_atom": 1.2, "centre_eV": -5.53, "lower_mark_eV": -8.2, "upper_mark_eV": -2.2}, "In 5p": {"electrons_per_atom": 2.3, "centre_eV": -2.48, "lower_mark_eV": -6.4, "upper_mark_eV": -0.5}, "Al 3p": {"electrons_per_atom": 2.1, "centre_eV": -3.44, "lower_mark_eV": -7.5, "upper_mark_eV": -0.6}}, "states_at_the_fermi_level_per_eV_per_atom": 0.22, "mean_states_per_eV_per_atom_in_ranges_from_the_fermi_level": {"−1.5 to 0 eV": 0.5, "−0.3 to 0 eV": 0.32, "0 to 0.3 eV": 0.18, "0 to 1.5 eV": 0.24}, "shares_at_the_fermi_level_percent": {"In 5p": 36, "Al 3p": 23, "Sr 4d": 17, "Rh 4d": 14, "In 5s": 3, "the rest": 8}, "states_at_the_fermi_level_per_eV_per_atom_of_its_element": {"Sr 4d": 0.22, "Rh 4d": 0.18, "In 5s": 0.017, "In 5p": 0.24, "Al 3p": 0.15}}, "structure": {"cell": {"a": 8.344, "b": 4.217, "c": 7.356}, "sites": [["Sr", "2e", 0.25, 0, 0.3921], ["Rh", "2e", 0.25, 0, 0.844], ["In", "4j", 0.0541, 0.5, 0.7092], ["Al", "2a", 0, 0, 0], ["Al", "2f", 0.25, 0.5, 0.0444]], "relaxed_in": "r²SCAN", "starting_structure": "a calculated one from the Open Quantum Materials Database"}, "ground_state": {"method": "r²SCAN", "program": "our DFT code", "energy_above_hull_meV_per_atom": 117, "magnetic_order": "none"}, "notes_on_the_results": {"notes": ["Within 1.5 eV of the Fermi level the density of states, per eV and atom and averaged over about 0.1 eV, is highest (0.61) at −1.10 eV. Within 1.5 eV of the Fermi level it is lowest (0.12) at +0.75 eV."]}, "run_times": {"this_property": ["Our DFT code, r²SCAN single point with density of states, 2 runs (12 atoms, 225 k-points, 1,152-point k-mesh for the density of states): 53 to 69 s each on 16 vCPUs (Intel Xeon).", "Of these, the runs added for the analysis of the shells (methods run: r²SCAN) used 18 vCPU-minutes.", "Of these, the runs added for the analysis of the Fermi level (methods run: r²SCAN) used 14 vCPU-minutes.", "A calculation may also rest on runs that weren't added for it."]}}